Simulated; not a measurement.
{"formula": "EuF2", "space_group": "Fm-3m", "property": "the elastic constants, and the bulk, shear and Young's moduli, in a hybrid", "method": {"name": "small strains in a hybrid, starting from the crystal as relaxed in r²SCANh", "program": "dft", "run_in": "r²SCANh", "as_run": ["The DFT code strained the relaxed crystal in r²SCANh. Its stresses aren't corrected for its coarse k-mesh, since r²SCAN may not hold this insulator's state."], "in_general": "The crystal is strained slightly along each independent direction, in the hybrid that relaxed it and its own magnetic order. Each cell's atoms are relaxed on a coarse k-mesh, and r²SCAN's change of stress on a fine one corrects for that, except in a magnetic or correlated insulator, or where a strain nearly closes r²SCAN's gap. The moduli are Hill's means at 0 K. The DFT code relaxes the crystal and each strained cell's atoms, and gives the stresses. Our own scripts combine them and fit the constants."}, "notes": ["The DFT code strained the relaxed crystal in r²SCANh. Its stresses aren't corrected for its coarse k-mesh, since r²SCAN may not hold this insulator's state."], "structure": {"cell": {"a": 5.813}, "sites": [["Eu", "4a", 0, 0, 0], ["F", "8c", 0.25, 0.25, 0.25]], "relaxed_in": "r²SCANh", "starting_structure": "a measured one from the Crystallography Open Database"}, "values": {"bulk_modulus_in_GPa": 77, "shear_modulus_in_GPa": 34, "Young's_modulus_in_GPa": 88}, "notes_on_the_results": {"notes": ["Elastic constants in GPa (atoms relaxed under strains of about 1%): C₁₁ = 125, C₁₂ = 52.7, C₄₄ = 32.2.", "A polycrystal, by Hill's mean: bulk modulus 76.9 GPa, shear modulus 33.8 GPa, Young's modulus 88.4 GPa, Poisson's ratio 0.31."]}, "run_times": {"this_calculation": ["r²SCANh relaxation in a fixed cell for the elastic constants, 3 runs (3 atoms, 432 k-points, spin-polarised): from 43 s (1 step) to 2.0 min (4 steps) on 16 vCPUs (AMD EPYC), summing to 4.7 min."]}}